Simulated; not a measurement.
{"formula": "In2Te3", "space_group": "Imm2", "property": "relaxed structure and ground state", "method": {"name": "PBE0", "program": "dft", "in_general": "The crystal is relaxed with density functional theory in a plane-wave PAW code, using PBE0, a hybrid functional with a quarter of exact exchange, with spin. DFT starts from a learned potential's guess (PET-MAD or PET-OMat) where that lies near the starting structure, and from the starting structure too where the guess goes far. A few collinear magnetic orders are tried wherever a moment survives, and the relaxation keeps the starting symmetry unless such an order lowers it. All this is at 0 K, for perfectly ordered crystals, without zero-point energy, spin–orbit coupling, a Hubbard U or long-range dispersion forces. Here r²SCAN relaxes each crystal first and searches its magnetic orders. PBE0 then relaxes it again on a coarser k-mesh, and its energy is corrected to the usual mesh by the change that r²SCAN shows between the two. In HSE06, where we tested it, that leaves an error of about 2 meV per atom in an insulator, and up to 20 in a metal. Where both functionals give a crystal no moments and a gap of over 0.15 eV, and r²SCAN shows that the coarser mesh displaces its structure, that is corrected in the same way.", "caveats": ["Here k is in the reciprocal axes of the conventional cell. PBE0 is meant for wide gaps. In our tests, those that it put under 5 eV were 0.5 eV too wide on average, though ZnO's and AgCl's were a little too narrow.", "Spin–orbit coupling, which is left out, may narrow this gap. In our tests on 257 tellurides, pooled over methods from PBE and r²SCAN to hybrids and G₀W₀, it took 0.2 eV off the gap in the median, and up to 0.6.", "The real crystal is zinc blende with a third of its In sites empty, at random or in a large superstructure. This is a small ordered model of it, in Imm2."]}, "structure": {"cell": {"a": 4.411, "b": 13.318, "c": 6.336}, "sites": [["In", "4d", 0, 0.1601, 0], ["Te", "2a", 0, 0, 0.2689], ["Te", "4d", 0, 0.3461, 0.2153]], "relaxed_in": "PBE0", "starting_structure": "a calculated one from the Materials Project", "before_relaxation": {"space_group": "Imm2", "cell": {"a": 4.474, "b": 13.414, "c": 6.449}, "sites": [["In", "4d", 0, 0.1613, 0], ["Te", "2a", 0, 0, 0.2669], ["Te", "4d", 0, 0.3476, 0.2166]]}}, "values": {"volume_Å3_per_atom": 37.22, "density_g_per_cm3": 5.46, "formation_energy_eV_per_atom": -0.45, "band_gap_eV": 1.57, "least_direct_gap_eV": 1.63, "magnetic_order": "none"}, "notes_on_the_results": {"notes": ["Relaxed In₂Te₃: space group Imm2, 5 atoms in the primitive cell, 37.22 Å³ per atom, 5.46 g/cm³", "Neighbours: In has 4 Te (1 at 2.73, 1 at 2.83 and 2 at 2.85 Å) [InTe₄ tetrahedron, angles 101 to 113°]. Te1 has 2 In at 2.73 Å (103° apart). Te2 has 3 In (1 at 2.83 and 2 at 2.85 Å).", "Formation energy: −0.450 eV per atom, from tetragonal In (space group I4/mmm) and trigonal Te (space group P3_121).", "Magnetism: no moments.", "r²SCAN had relaxed the crystal to 37.35 Å³ per atom.", "Band gap (PBE0): 1.57 eV, indirect, from the zone-boundary point k = (0, 1, 0) to Γ. The least direct gap is 1.63 eV, at Γ. Spin–orbit coupling, which is left out, may narrow this gap. In our tests on 257 tellurides, pooled over methods from PBE and r²SCAN to hybrids and G₀W₀, it took 0.2 eV off the gap in the median, and up to 0.6. On this structure r²SCAN's gap is 0.59 eV, and its least direct gap is 0.66 eV. Here k is in the reciprocal axes of the conventional cell. PBE0 is meant for wide gaps. In our tests, those that it put under 5 eV were 0.5 eV too wide on average, though ZnO's and AgCl's were a little too narrow."]}, "run_times": {"this_calculation": ["The learned potential PET-MAD, first guess at the structure, which DFT may not use (5 atoms): 16 s on 4 vCPUs (AMD EPYC).", "r²SCAN single point, 3 runs (5 atoms): from 11 s (192 k-points) to 19 s (48 k-points, spin-polarised) on 4 vCPUs (Intel Xeon), summing to 45 s.", "r²SCAN relaxation, 2 runs (5 atoms): 25 s (192 k-points, 2 steps) and 60 s (120 k-points, 7 steps) on 4 vCPUs (Intel Xeon).", "PBE0 relaxation (5 atoms, 48 k-points, 4 steps): 4.8 min on 16 vCPUs (Intel Xeon).", "r²SCAN single point with band energies, 2 runs (5 atoms, 135 k-points): 10 s (bands at 8 k-points) and 26 s (bands at 110 k-points) on 4 vCPUs (Intel Xeon).", "PBE0 single point (5 atoms, 72 k-points): 50 s on 16 vCPUs (Intel Xeon).", "PBE0 single point with band energies (5 atoms, 72 k-points, bands at 2 k-points): 78 s on 16 vCPUs (AMD EPYC).", "Together these used 2.1 vCPU-hours."]}}